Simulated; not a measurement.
{"formula": "LaAg4In2", "space_group": "I4/mmm", "property": "orbital make-up of the electronic states", "method": {"name": "r²SCAN, with Löwdin's projections of the states", "program": "our DFT code", "known_error": "In our tests on 61 crystals, our DFT code and VASP agreed within 0.05 eV on a centre and 1 point on a share nine times in ten, but another choice of orbitals often changes a share by 10 to 60% of itself, and typically moves a centre by 0.1 eV, or by 0.3 for an early metal's d and 0.7 for a metal's p."}, "notes": ["Our DFT code projects the states on free atoms' orbitals, made orthogonal by Löwdin's method, and our own script averages over energy, so counts and shares are approximate.", "A shell's centre is the mean energy of the middle 80% of its filled states, over all its element's atoms, and its marks are the means around their 10% and 90% points. Its count includes its share of the bonds, so a formally empty shell has one too.", "Energies are from the Fermi level, and states are counted down to −12 eV, or −17 for La 5d, In 5s and In 5p. A shell may have gaps between its marks, so its centre is a mean and needn't be a level. Weight in a distant band can pull a mark far out, and the centre too.", "Densities of states are of both spins, and are converged to about 5%, except beside narrow peaks and in dips. Those at the Fermi level are averaged over about 0.1 eV, so beside a steep edge they take in its tail.", "The rest of the states lies in shells that aren't named, such as most elements' outer s, or in no orbital, as between the atoms. Most metals' empty p shells aren't projected on, so their neighbours' counts and shares take in part of that weight.", "The d shell of La is wide enough to take in part of the neighbours' states, so its weight in the filled states and at the Fermi level can be too high.", "The f shell of La is empty in the free atom, so its count is mixed in from other states, and its weight in the filled states and at the Fermi level depends much on the projection.", "These states are calculated without spin–orbit coupling, which would split In 5p."], "values": {"filled_shells": {"La 5d": {"electrons_per_atom": 2.3, "centre_eV": -2.29, "lower_mark_eV": -6.1, "upper_mark_eV": -0.3}, "La 4f": {"electrons_per_atom": 0.2, "centre_eV": -2.15, "lower_mark_eV": -5.6, "upper_mark_eV": -0.2}, "Ag 4d": {"electrons_per_atom": 9.8, "centre_eV": -5.19, "lower_mark_eV": -6.0, "upper_mark_eV": -4.2}, "In 5s": {"electrons_per_atom": 1.2, "centre_eV": -6.32, "lower_mark_eV": -8.6, "upper_mark_eV": -1.7}, "In 5p": {"electrons_per_atom": 2.5, "centre_eV": -3.22, "lower_mark_eV": -6.8, "upper_mark_eV": -0.6}}, "states_at_the_fermi_level_per_eV_per_atom": 0.36, "mean_states_per_eV_per_atom_in_ranges_from_the_fermi_level": {"−1.5 to 0 eV": 0.39, "−0.3 to 0 eV": 0.38, "0 to 0.3 eV": 0.34, "0 to 1.5 eV": 0.42}, "shares_at_the_fermi_level_percent": {"La 5d": 33, "In 5p": 31, "Ag 4d": 7, "La 4f": 4, "In 5s": 3, "the rest": 22}, "states_at_the_fermi_level_per_eV_per_atom_of_its_element": {"La 5d": 0.84, "La 4f": 0.099, "Ag 4d": 0.047, "In 5s": 0.036, "In 5p": 0.39}}, "structure": {"cell": {"a": 7.22, "c": 5.737}, "sites": [["La", "2a", 0, 0, 0], ["Ag", "8h", 0.3081, 0.3081, 0], ["In", "4d", 0, 0.5, 0.25]], "relaxed_in": "r²SCAN", "starting_structure": "a calculated one from the Alexandria database"}, "ground_state": {"method": "r²SCAN", "program": "our DFT code", "energy_above_hull_meV_per_atom": 35, "magnetic_order": "none"}, "notes_on_the_results": {"notes": ["Within 1.5 eV of the Fermi level the density of states, per eV and atom and averaged over about 0.1 eV, is highest (1.15) at the upper end of that range. Within 1.5 eV of the Fermi level it is lowest (0.23) at +0.70 eV."]}, "run_times": {"this_property": ["Our DFT code, r²SCAN single point with density of states (7 atoms, 8×8×8 k-mesh, 15×15×15 k-mesh for the density of states): 19 s on 16 vCPUs (AMD EPYC)."]}}